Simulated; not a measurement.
{"formula": "MnPd3Al4", "space_group": "P4/mmm", "property": "magnetic moments under pressure", "method": {"name": "r²SCAN, from cells of slightly less and more volume with the shape and atoms relaxed, at 0 K", "program": "dft", "known_error": "In our tests of r²SCAN on three strongly magnetic metals, the net moment's fall with pressure was within 12% of the measured one in two of them, but three times too small in YFe₂, and in 29 crystals whose d ln m/d ln V was 1 or more, another meta-GGA found no magnetic order in half, and typically differed by a factor of two in the rest."}, "notes": ["The remaining notes are on the crystal's structure and ground state.", "r²SCAN can give a metal moments that are too large, or that the real one lacks, and can choose the wrong order."], "values": {"log_moment_slope_with_log_volume": 1.18, "hydrostatic_bulk_modulus_GPa": 142}, "structure": {"cell": {"a": 2.99, "c": 12.682}, "sites": [["Mn", "1a", 0, 0, 0], ["Pd", "1b", 0, 0, 0.5], ["Pd", "2g", 0, 0, 0.2519], ["Al", "2h", 0.5, 0.5, 0.127], ["Al", "2h", 0.5, 0.5, 0.3764]], "relaxed_in": "r²SCAN", "starting_structure": "a calculated one from the Alexandria database"}, "ground_state": {"method": "r²SCAN", "program": "dft", "energy_above_hull_meV_per_atom": 41, "magnetic_order": "antiferromagnetic"}, "notes_on_the_results": {"notes": ["With 2% less and more volume (steps of 0.02 in ln V), and the shape and atoms relaxed, in the same magnetic order, the pressure changes by +2.97 and −2.72 GPa, which is a bulk modulus of 142 GPa. Each 1% of volume changes a by 0.33% and c by 0.33%.", "The integral of the spin density's size, which is 0.48 μB per atom, changes by −2.43% when squeezed and by +2.30% when stretched, so d ln m/d ln V is 1.18."]}, "run_times": {"this_property": ["r²SCAN relaxation in a fixed cell, 7 runs (16 atoms, 392 k-points, spin-polarised): from 12 s (1 step) to 64 s (4 steps) on 16 vCPUs, summing to 3.4 min."]}}